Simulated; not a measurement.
{"formula": "Gd5C6Cl3", "space_group": "C2/m", "property": "magnetic ground state among collinear orders", "method": {"name": "r²SCAN", "program": "dft", "known_error": "On compounds whose moments are Gd's in our tests, it told rightly whether a magnet has a net moment or is an antiferromagnet in 74 of 88, and gave a net moment to 14 of the 68 antiferromagnets. Its competing phases and elements may have used any of our builds. Put on one zero, their energies agreed within 0.13 meV per atom in nine of ten, but about one magnetic run in fifty ended in another state."}, "notes": ["The moments are spins alone, and a site's is that within a sphere whose radius is about 0.4 of its atom's shortest bond.", "A label such as Gd1 counts that element's sites, in the structure's order.", "r²SCAN can choose the wrong magnetic order in a metal."], "caution": "Some of these results are doubtful; see the notes after them.", "values": {"magnetic_order": "ferrimagnetic", "kind_of_order_is_decided_in_this_method": false, "net_moment_μB_per_formula_unit": 0.11, "magnetisation_T": 0.005, "site_moments_μB": {"Gd1": 6.94, "Gd2": -6.93, "Gd3": [6.91, -6.91], "Gd4": -6.89, "Gd5": 6.87}, "spin_polarisation_at_fermi_level_percent": -1, "list_of_orders": [{"order": "spins opposed in none of the Gd2–Gd2 pairs at 3.32 Å, none of the Gd3–Gd4 pairs at 3.58 Å, none of the Gd3–Gd5 pairs at 3.60 Å, all of the Gd3–Gd3 pairs at 3.84 Å, none of the Gd1–Gd2 pairs at 5.75 Å and none of the Gd1–Gd5 pairs at 6.01 Å", "energy_meV_per_magnetic_atom": -16.4}, {"order": "the ground state's order (spins opposed in none of the Gd2–Gd2 pairs at 3.32 Å, half of the Gd3–Gd4 pairs at 3.58 Å, half of the Gd3–Gd5 pairs at 3.60 Å, all of the Gd3–Gd3 pairs at 3.84 Å, all of the Gd1–Gd2 pairs at 5.75 Å and none of the Gd1–Gd5 pairs at 6.01 Å)", "energy_meV_per_magnetic_atom": -15.9}, {"order": "spins opposed in none of the Gd2–Gd2 pairs at 3.32 Å, all of the Gd3–Gd4 pairs at 3.58 Å, none of the Gd3–Gd5 pairs at 3.60 Å, none of the Gd3–Gd3 pairs at 3.84 Å, all of the Gd1–Gd2 pairs at 5.75 Å and none of the Gd1–Gd5 pairs at 6.01 Å", "energy_meV_per_magnetic_atom": -15.6}, {"order": "spins opposed in none of the Gd2–Gd2 pairs at 3.32 Å, none of the Gd3–Gd4 pairs at 3.58 Å, all of the Gd3–Gd5 pairs at 3.60 Å, all of the Gd3–Gd3 pairs at 3.84 Å, all of the Gd1–Gd2 pairs at 5.75 Å and all of the Gd1–Gd5 pairs at 6.01 Å", "energy_meV_per_magnetic_atom": -14.5}, {"order": "parallel spins", "energy_meV_per_magnetic_atom": 0}]}, "structure": {"cell": {"a": 21.648, "b": 3.737, "c": 15.361, "beta": 123.13}, "sites": [["Gd", "4i", 0.0053, 0, 0.1119], ["Gd", "4i", 0.0065, 0, 0.3973], ["Gd", "4i", 0.3273, 0, 0.1194], ["Gd", "4i", 0.3333, 0, 0.8914], ["Gd", "4i", 0.3368, 0, 0.3607], ["C", "4i", 0.1247, 0, 0.7274], ["C", "4i", 0.1249, 0, 0.9619], ["C", "4i", 0.1975, 0, 0.0182], ["C", "4i", 0.1969, 0, 0.7771], ["C", "4i", 0.4626, 0, 0.4713], ["C", "4i", 0.4629, 0, 0.9703], ["Cl", "4i", 0.1677, 0, 0.5096], ["Cl", "4i", 0.1715, 0, 0.2517], ["Cl", "4i", 0.4753, 0, 0.7311]], "relaxed_in": "r²SCAN", "starting_structure": "a calculated one from the Materials Project"}, "ground_state": {"method": "r²SCAN", "program": "dft", "energy_above_hull_meV_per_atom": 0}, "notes_on_the_results": {"notes": ["By their coarse meshes of k-points, the list's energies can be several meV off.", "The polarisation is averaged over about 0.1 eV, and is negative since it favours the minority spin.", "The magnetic order is undecided, since the lowest states are too close to rank with confidence. One of them has a net moment of 7.2 μB per formula unit, and the values are for another. Its opposed Gd moments are equal, as in an antiferromagnet, and it counts as ferrimagnetic only because no symmetry relates their sites. Spins are parallel out to 3.32 Å, and opposed in half of the Gd3–Gd4 pairs at 3.58 Å and in half of the Gd3–Gd5 pairs at 3.60 Å. The pairs that Cl bridges at over 140° are Gd–Cl–Gd at 5.75 Å (166°), all opposed; and Gd–Cl–Gd at 6.01 Å (171°), all parallel.", "This is the lowest state found from 58 collinear starts. The list's distances and energies, per Gd, are from rougher runs with fewer k-points, on the structure relaxed from parallel spins. With the two compared states relaxed and with the full k-points, this state lies 16.5 meV per Gd below parallel spins. The order that is lowest in the list ends 0.1 meV per Gd above this one. The list leaves out further states, from −14.8 up."]}}